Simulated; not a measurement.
{"formula": "MgCl2", "space_group": "P-3m1", "property": "Bader charges", "method": {"name": "r²SCAN+rVV10, with Bader's analysis of the density", "program": "our DFT code", "known_error": "In our tests on over 100 crystals, our DFT code's and VASP's mean charges of an element differed by 0.01 e in the median, and by about 0.3 e at most, in perchlorates, where our DFT code's match a calculation with all the electrons."}, "notes": ["A Bader charge is not an oxidation state: in a salt it's usually smaller, and in an alloy it also counts how the atoms share the space.", "Our own script averages the atoms' charges, and gives any maximum of the density on a bond between two like atoms of a non-metal or metalloid to those atoms.", "The remaining notes are on the crystal's structure and ground state.", "The gap of a halide in r²SCAN+rVV10 is typically 25 to 35% too narrow, by our tests."], "structure": {"cell": {"a": 3.622, "c": 5.83}, "sites": [["Mg", "1a", 0, 0, 0], ["Cl", "2d", "1/3", "2/3", 0.2347]], "relaxed_in": "r²SCAN+rVV10", "starting_structure": "a measured one from the Crystallography Open Database"}, "values": {"mean_charges_e": {"Mg": 1.74, "Cl": -0.87}, "mean_basin_volumes_Å3": {"Mg": 5.4, "Cl": 30.4}}, "ground_state": {"method": "r²SCAN+rVV10", "program": "our DFT code", "energy_above_hull_meV_per_atom": 0, "magnetic_order": "none"}, "run_times": {"this_property": ["Our DFT code, r²SCAN+rVV10 single point with Bader charges (3 atoms, 700 k-points): 5 s on 4 vCPUs (AMD EPYC)."]}}